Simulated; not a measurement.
{"formula": "Cu3TaS4", "space_group": "P-43m", "property": "core-level binding energy in X-ray photoemission", "of": {"line": "S 2p3/2"}, "method": {"name": "HSE06 without the valence electrons' spin–orbit coupling, with a core electron taken out of one atom in a supercell of 32 atoms, and the valence electrons relaxed (ΔSCF)", "program": "dft", "known_error": "In our tests without moments, this calculation in HSE06 missed 25 measured lines of B to Ti by 0.45 eV on average, mostly on the low side."}, "notes": ["The hole leaves the supercell charged. The DFT code adds 0.41 eV for its periodic images, with the electrons' permittivity of 5.8 that it gives in r²SCAN.", "Counted from the valence band's top, an energy tells as much of that top as of the atom's charge, and a spectrum that is counted from the Fermi level would lie higher.", "The energies are the calculation's own, with no measured line to set their scale. In the supercell, the DFT code's search for a lower state of the electrons was off. Satellites, vibrations and surfaces are left out.", "The remaining notes are on the crystal's structure and ground state.", "r²SCAN puts Cu's and Ag's filled d levels too high, so such a compound's gap is typically 0.6 to 1.1 eV too narrow, and can close."], "values": {"binding_energy_from_the_valence_band_top_eV": 160.93, "counted_from": "the valence band's top"}, "structure": {"cell": {"a": 5.493}, "sites": [["Cu", "3c", 0, 0.5, 0.5], ["Ta", "1b", 0.5, 0.5, 0.5], ["S", "4e", 0.2576, 0.2576, 0.2576]], "relaxed_in": "r²SCAN", "starting_structure": "a calculated one from the Materials Project"}, "ground_state": {"method": "r²SCAN", "program": "dft", "energy_above_hull_meV_per_atom": 0, "magnetic_order": "none"}, "notes_on_the_results": {"notes": ["The same calculation in plain r²SCAN gives 163.58 eV. Part of that difference is the core's own, and alike in all of the element's crystals."]}, "run_times": {"this_property": ["HSE06 single point (8 atoms, 32 k-points): 6 s on 16 vCPUs (AMD EPYC).", "r²SCAN DFPT permittivity and Born charges with their ground state (8 atoms, 108 k-points, 108-point k-mesh for the density and further k-points of its own for the field's response): 14 s on 4 vCPUs (AMD EPYC).", "pydefect, image-charge correction: 1 s on 4 vCPUs (Intel Xeon).", "HSE06 ΔSCF core-level binding energy from a ground state and a spin-polarised core-hole run (32 atoms, 2×2×2 k-mesh): 6.7 min on 16 vCPUs (AMD EPYC).", "r²SCAN single point (8 atoms, 32 k-points): 5 s on 4 vCPUs (AMD EPYC).", "r²SCAN ΔSCF core-level binding energy from a ground state and a spin-polarised core-hole run (32 atoms, 2×2×2 k-mesh): 36 s on 16 vCPUs (Intel Xeon).", "Together these used 2.0 vCPU-hours."]}}